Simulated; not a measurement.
{"formula": "Tb4GaSbS9", "space_group": "Aea2", "property": "the f ion's valence, multiplet and levels, and the gap that they leave", "method": {"name": "the Hubbard-I limit, starting from the crystal as relaxed in r²SCAN", "program": "Elk 10.2.4; Quantum ESPRESSO 7.5 for the free ion's tabulated level and orbital", "run_in": "PBEsol", "as_run": ["Hubbard-I limit, from all-electron PBEsol without spin in Elk, with Tb's 4f electrons held in its core. The model omits their mixing with the bands, and their crystal field. The count is changed on every Tb at once, so a dilute one's levels may differ."], "by_quantity": ["effective moment of the f ion: the free ion's multiplets, at 300 K", "position of the lowest empty 4f level, valence of the f ion: Hubbard-I limit"], "in_general": "All-electron PBEsol holds the f electrons in the core. Half an electron more or fewer gives the energy to gain or lose one. The free ion's multiplets are added, scaled to the lanthanides' measured spectra and ionisation energies (NIST). Mixing, crystal field and relaxation are left out. The loss energy is within 0.4 eV of EuO's and Ce₂O₃'s measured gaps, the gain energy 1 eV under Eu₂O₃'s (arXiv:1203.6771, cond-mat/0503667). Elk gives the crystal's levels, Quantum ESPRESSO the free ion's level and orbital, and TRIQS its multiplets. Our own scripts integrate the orbital's repulsion, add these up and choose the valence.", "caveats": ["PBEsol puts the filled bands too high.", "The f level, and any gap that it sets, moves by about 0.3 eV with the size of the sphere in which the f electrons are held.", "Our PAW files hold the 4f electrons of Tb in the core, as those of a trivalent ion, so its 4f moments and levels are left out unless a method treats that shell by name."]}, "notes": ["Hubbard-I limit, from all-electron PBEsol without spin in Elk, with Tb's 4f electrons held in its core. The model omits their mixing with the bands, and their crystal field. The count is changed on every Tb at once, so a dilute one's levels may differ."], "structure": {"cell": {"a": 13.535, "b": 13.895, "c": 14.151}, "sites": [["Tb", "8b", 0.0997, 0.1719, 0], ["Tb", "8b", 0.104, 0.1096, 0.4526], ["Tb", "8b", 0.1857, 0.1661, 0.7187], ["Tb", "8b", 0.1878, 0.3904, 0.4916], ["Ga", "8b", 0.0906, 0.3949, 0.2272], ["Sb", "8b", 0.114, 0.4207, 0.7635], ["S", "4a", 0, 0, 0.0078], ["S", "4a", 0, 0, 0.6349], ["S", "8b", 0.0125, 0.1927, 0.8199], ["S", "8b", 0.0694, 0.2538, 0.5751], ["S", "8b", 0.0816, 0.0941, 0.2561], ["S", "8b", 0.0997, 0.4093, 0.9361], ["S", "8b", 0.1886, 0.3011, 0.1324], ["S", "8b", 0.1972, 0.4867, 0.3154], ["S", "8b", 0.2444, 0.2324, 0.3868], ["S", "8b", 0.2466, 0.0579, 0.0711]], "relaxed_in": "r²SCAN", "starting_structure": "a measured one from the Crystallography Open Database"}, "values": {"f_ion's_valence_in_the_Hubbard-I_limit": 3, "energy_to_lift_an_f_electron_into_the_empty_bands_in_the_Hubbard-I_limit_in_eV": 3.7, "energy_to_bring_an_electron_from_the_filled_bands_into_the_f_shell_in_the_Hubbard-I_limit_in_eV": 4.6, "gap_in_the_Hubbard-I_limit_where_it_is_zero_or_a_4f_level_sets_it_in_eV": null, "PBEsol_gap_of_the_bands_other_than_f_at_the_valence_in_the_Hubbard-I_limit_in_eV": 2.1, "free_f_ion's_effective_moment_at_300_K_in_μB": 9.7}, "notes_on_the_results": {"notes": ["Tb is trivalent here, with eight 4f electrons. For each Tb, it would cost 3.7 eV to lift one into the empty bands and 4.6 eV to bring one in from the filled bands.", "With trivalent Tb, the other bands have a gap of 2.1 eV, which PBEsol usually makes 1 to 2 eV too small. PBEsol puts the filled bands too high. With Eu³⁺ filling the cells of 15 hosts, the cost of gaining an electron came out 0.2 to 2 eV under the peak of its charge-transfer absorption in them (Dorenbos, J. Mater. Chem. C 11, 8129, 2023), and least so beside Ti, V or S. The 4f levels lie outside that gap, though they may lie just inside the true one.", "Before rounding, the two costs add up to 8.3 eV. Of that, 2.1 eV is the bands' gap, and −1.3 eV comes from Hund's rules and spin–orbit coupling. The other 7.5 eV is mostly the screened repulsion U between evenly spread 4f electrons, and partly the Fermi level's shift as the other bands fill or empty.", "The free ion's ground multiplet is ⁷F6, with g = 1.49 and a saturated moment of 9.0 μB, and the next lies 259 meV higher. Its effective moment at 300 K is 9.7 μB.", "Leaving the ion in an excited multiplet gives further strong peaks, which cost up to 7.6 eV more in photoemission (4.5 for the strongest peak), and up to 3.3 eV more in inverse photoemission."]}, "run_times": {"this_calculation": ["Elk, PBEsol all-electron ground state with f electrons in the core, 3 runs (60 atoms): 3.7 to 4.1 h each on 16 vCPUs (AMD EPYC), summing to 12 h."]}}